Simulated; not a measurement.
{"title": "Ge₂H₆(g) → Ge₂H₅* + H*, at the two atoms of one dimer (bare Ge and bare Ge) on Ge(001)-2×1", "sort": "dissociative adsorption", "process": "epitaxy on Ge from the vapour, or its doping, pretreatment or contamination", "equation": "Ge₂H₆(g) → Ge₂H₅* + H*", "surface": "Ge(001)-2×1: rows of dimers, eight to a cell. It is clean. The site is the two atoms of one dimer (Ge and Ge), which are bare. In the equation, * marks a group on the surface.", "molecules": ["digermane"], "series": [{"series": "dissociative adsorption, as the reaction changes (crystal: Ge; face: (001)-2×1; cover of the other sites: none; at the two atoms of one dimer (bare Ge and bare Ge))", "what_changes": "the reaction", "here": "Ge₂H₆(g) → Ge₂H₅* + H*"}, {"series": "dissociative adsorption, as the crystal changes (reaction: Ge₂H₆(g) → Ge₂H₅* + H*; face: (001)-2×1; cover of the other sites: none; site: the two atoms of one dimer)", "what_changes": "the crystal", "here": "Ge, at the two atoms of one dimer (bare Ge and bare Ge)"}, {"series": "dissociative adsorption, as the face changes (reaction: Ge₂H₆(g) → Ge₂H₅* + H*; crystal: Ge; cover of the other sites: none)", "what_changes": "the face", "here": "(001)-2×1, at the two atoms of one dimer (bare Ge and bare Ge)"}, {"series": "dissociative adsorption, as the cover of the other sites changes (reaction: Ge₂H₆(g) → Ge₂H₅* + H*; crystal: Ge; face: (001)-2×1; at the two atoms of one dimer (bare Ge and bare Ge))", "what_changes": "the cover of the other sites", "here": "none"}, {"series": "dissociative adsorption, as the site changes (reaction: Ge₂H₆(g) → Ge₂H₅* + H*; crystal: Ge; face: (001)-2×1; cover of the other sites: none)", "what_changes": "the site", "here": "at the two atoms of one dimer (bare Ge and bare Ge)"}, {"series": "dissociative adsorption, as the site's atoms change (reaction: Ge₂H₆(g) → Ge₂H₅* + H*; crystal: Ge; face: (001)-2×1; cover of the other sites: none; site: the two atoms of one dimer)", "what_changes": "the site's atoms", "here": "at the two atoms of one dimer (bare Ge and bare Ge)"}], "method": {"slab": "The slab has 7 atomic layers, and was built at the bulk's r²SCAN+rVV10 lattice constants. Its lowest two layers are held, as is the underside's ending of H. The top's reconstruction and cover were chosen, and weren't tested against others. For this record DFT relaxed all but the 64 held atoms of the slab's 144 (Ge₁₁₂H₃₂), in a periodic cell of 16.00 by 16.00 Å at 90° (2.56 nm²) that is 27.5 Å high.", "dft": "Plane-wave PAW DFT in our DFT code, with a cutoff of 510 eV (around which the plane waves fade out), the single k-point (0.25, 0.25), Gaussian smearing of 0.02 eV and a dipole correction. Each gas is one molecule in a box, at the same cutoff. Structures were converged on r²SCAN+rVV10's own forces, to 0.03 eV/Å unless a doubt says otherwise, by our optimiser, in which a learned potential only chooses the next point. Each energy is then a single point with a search for lower electronic states, magnetic ones included. The values in HSE06-D3(BJ), rev-vdW-DF2 and RPBE are such single points on r²SCAN+rVV10's structures, and not those methods' own minima or saddles. RPBE has no dispersion term, so can put a state that dispersion binds, as it does a large adsorbed molecule, far too high.", "search": "Paths were searched with the potential PET-MAD (PET-MAD-S 1.6, learned from r²SCAN without spin), with D3(BJ) added. From 2 choices of reacting atoms it relaxed 224 poses with the bonds half made, tried to climb from 36 of them to saddles, and drove the bonds from 20 other starts, and found 10 paths, repeats included. Some of those tries were on this slab with its other bare atoms of group IV capped by H, since the potential can let them catch the fragments. A saddle from there was only a first guess on the bare slab. 3 of the lowest paths were then tried in DFT. The record gives one that runs downhill from the gas if there is one, and otherwise the lowest, preferring those without side reactions. Each saddle has a negative curvature in DFT, and was followed down on both sides. A lower path, or another reaction altogether, may exist. Any barrier between the gas and the path's start wasn't searched for in DFT.", "zero_point_terms": "They are harmonic, from the vibrations of 14 atoms at and around the reacting bonds, with all the others held. Each is for r²SCAN+rVV10's own states, and needn't suit a method whose value is between others.", "warnings": "The optimiser's points go through the program's interface for dynamics, which can warn of a trajectory's energy whenever the search jumps to an unrelated structure. A real change of electronic state at a given structure shows against its single point, and is then listed as a doubt."}, "known_errors": ["This sort of step missed our check against measurements. Against 3 measured activation energies of hydrides' and HCl's sticking on Si(001) and Ge(001), with zero-point terms added and the lowest of our mechanisms for each, r²SCAN+rVV10 was off by 0.33 eV on average (98% of their mean size), and too low in each. On the same structures the error was 0.26 eV (77%) in HSE06-D3(BJ), 0.21 eV (62%) in rev-vdW-DF2, 0.19 eV (57%) in RPBE. An apparent activation energy of sticking is only a rough measure of the saddle's energy from the gas.", "In 94 random steps of this kind, a second search with two to four times the tries found a path more than 0.1 eV lower, or one with no barrier, in 6, where barriers averaged 1.0 eV. Six slower ones hadn't ended, and neither search can find a mechanism that wasn't among its routes.", "On our structures, mostly of non-metals, VASP's single points repeated 133 of r²SCAN+rVV10's barriers to 0.008 eV on average (1% of their mean size), and 159 reaction energies to 0.012 eV (1%). A finer k-mesh moved such values by under 0.01 eV on average (under 1%), and by 0.17 eV at most.", "Energies are electronic ones, extrapolated to no smearing, with no zero-point, thermal or entropy terms and no spin–orbit coupling. They hold for this slab and coverage, and the slab's size wasn't varied for this case."], "reacting_bonds": {"site_and_mechanism": "Ge₂H₅ goes to a surface Ge atom and H to the other", "bonds_to_form": ["Ge146–Ge12", "H147–Ge11"], "bonds_to_break": ["Ge146–H147"]}, "outcome": "One saddle was found on the path.", "values": [{"quantity": "barrier", "definition": "The energy of the saddle less that of the adsorbed complex. The path itself starts 0.10 eV above the latter, and no barrier between those two was calculated.", "eV": {"r²SCAN+rVV10": 0.56, "HSE06-D3(BJ)": 0.68, "rev-vdW-DF2": 0.62, "RPBE": 0.57}, "agreement": "The slab's 3 methods with dispersion span 0.12 eV, or 21% of r²SCAN+rVV10's value.", "zero_point_term_to_add_eV": {"r²SCAN+rVV10": -0.07}}, {"quantity": "saddle's energy from the gas", "definition": "The energy of the saddle less that of the reactants apart. It's negative where the saddle lies below the gas's level.", "eV": {"r²SCAN+rVV10": -0.05, "HSE06-D3(BJ)": -0.11, "rev-vdW-DF2": 0.11, "RPBE": 0.76}, "agreement": "The slab's 3 methods with dispersion disagree on the sign, and span 0.22 eV. RPBE, without dispersion, has the opposite sign to r²SCAN+rVV10.", "zero_point_term_to_add_eV": {"r²SCAN+rVV10": -0.06}}, {"quantity": "reverse barrier", "definition": "The energy of the saddle less that of the path's end.", "eV": {"r²SCAN+rVV10": 1.94, "HSE06-D3(BJ)": 2.02, "rev-vdW-DF2": 1.7, "RPBE": 1.65}, "agreement": "The slab's 3 methods with dispersion span 0.32 eV, or 16% of r²SCAN+rVV10's value.", "zero_point_term_to_add_eV": {"r²SCAN+rVV10": -0.06}}, {"quantity": "largest rise", "definition": "Each method's own largest rise from one state to a later one, between the reactants and the products, among the states that it calculated. In r²SCAN+rVV10 it's from the adsorbed complex to the saddle.", "eV": {"r²SCAN+rVV10": 0.56, "HSE06-D3(BJ)": 0.68, "rev-vdW-DF2": 0.62, "RPBE": 0.76}, "agreement": "The slab's 3 methods with dispersion span 0.12 eV, or 21% of r²SCAN+rVV10's value.", "zero_point_term_to_add_eV": {"r²SCAN+rVV10": -0.07}}, {"quantity": "adsorption energy", "definition": "The energy of the adsorbed complex less that of the reactants apart. It's negative where the gas binds, before it reacts. Only places near the reacting sites were searched.", "eV": {"r²SCAN+rVV10": -0.61, "HSE06-D3(BJ)": -0.79, "rev-vdW-DF2": -0.51, "RPBE": 0.2}, "agreement": "The slab's 3 methods with dispersion agree on the sign, and span 0.28 eV, or 46% of r²SCAN+rVV10's value. RPBE, without dispersion, has the opposite sign to r²SCAN+rVV10.", "zero_point_term_to_add_eV": {"r²SCAN+rVV10": 0.0}}, {"quantity": "reaction energy", "definition": "The energy of the path's end less that of the reactants apart. It's negative where the step releases energy. The product is the minimum in which this path ends, and may not be the lowest.", "eV": {"r²SCAN+rVV10": -1.99, "HSE06-D3(BJ)": -2.13, "rev-vdW-DF2": -1.59, "RPBE": -0.89}, "agreement": "The slab's 3 methods with dispersion agree on the sign, and span 0.54 eV, or 27% of r²SCAN+rVV10's value. RPBE, without dispersion, has the same sign as r²SCAN+rVV10.", "zero_point_term_to_add_eV": {"r²SCAN+rVV10": 0.0}}], "rate_constants": {"about": "log₁₀ of rates in s⁻¹ over one saddle at one site, by harmonic transition-state theory. Each takes its method's energies, and r²SCAN+rVV10's quantum vibrations of the atoms that the zero-point terms cover, with those under 50 cm⁻¹ raised to that. The spread is that of the methods with dispersion. It isn't the whole error, since tunnelling, other paths, anharmonic motion and the other atoms' entropy are left out. None is given where a barrier is too low for the theory, or from a molecule that the method binds by under 3kT. They haven't been checked against measurements, and aren't rates of growth or etching.", "tables": [{"of": "From the gas over the saddle. It's for a free site and an ideal gas at 1 Torr, and holds while adsorbed molecules mostly desorb again. None is given where they would mostly fill the site.", "rates": [{"celsius": 300, "log10_per_second": {"r²SCAN+rVV10": 1.5, "HSE06-D3(BJ)": 2.1, "rev-vdW-DF2": 0.1, "RPBE": -5.6}, "spread_in_decades": 2.0}, {"celsius": 400, "log10_per_second": {"r²SCAN+rVV10": 1.5, "HSE06-D3(BJ)": 2.0, "rev-vdW-DF2": 0.3, "RPBE": -4.6}, "spread_in_decades": 1.7}, {"celsius": 500, "log10_per_second": {"r²SCAN+rVV10": 1.5, "HSE06-D3(BJ)": 1.9, "rev-vdW-DF2": 0.5, "RPBE": -3.8}, "spread_in_decades": 1.4}]}, {"of": "From the adsorbed complex over the saddle. The molecule can desorb instead, so this doesn't rank gases by how readily they react.", "rates": [{"celsius": 300, "log10_per_second": {"r²SCAN+rVV10": 7.6, "HSE06-D3(BJ)": 6.6, "rev-vdW-DF2": 7.1, "RPBE": null}, "spread_in_decades": 1.0}, {"celsius": 400, "log10_per_second": {"r²SCAN+rVV10": 8.3, "HSE06-D3(BJ)": 7.4, "rev-vdW-DF2": 7.9, "RPBE": null}, "spread_in_decades": 0.9}, {"celsius": 500, "log10_per_second": {"r²SCAN+rVV10": 8.8, "HSE06-D3(BJ)": 8.0, "rev-vdW-DF2": 8.4, "RPBE": null}, "spread_in_decades": 0.8}]}, {"of": "Backwards from the path's end over the saddle.", "rates": [{"celsius": 300, "log10_per_second": {"r²SCAN+rVV10": -3.5, "HSE06-D3(BJ)": -4.1, "rev-vdW-DF2": -1.3, "RPBE": -0.9}, "spread_in_decades": 2.8}, {"celsius": 400, "log10_per_second": {"r²SCAN+rVV10": -1.0, "HSE06-D3(BJ)": -1.5, "rev-vdW-DF2": 0.9, "RPBE": 1.2}, "spread_in_decades": 2.4}, {"celsius": 500, "log10_per_second": {"r²SCAN+rVV10": 0.9, "HSE06-D3(BJ)": 0.4, "rev-vdW-DF2": 2.5, "RPBE": 2.8}, "spread_in_decades": 2.1}]}]}, "states": {"about": "All of these are r²SCAN+rVV10's, unless a key names another method. An atom's number is its place in the cell, and a bonded neighbour is any atom within about 1.3 times the sum of the covalent radii, which at a saddle can be a mere contact. Energies count from the surface before the step, with any arriving gas far away. An imaginary wavenumber is from DFT's curvature along a direction that the optimiser's model gave, so its size is a lower limit. Stiff vibrations are the harmonic ones above 1300 cm⁻¹, of the atoms around the reacting bonds alone. Bader's charges are left out where their basins were doubtful, and on a slab with covalent bonds between like atoms, where their signs can mislead. Löwdin's are on another scale, and are too positive by the electrons that their orbitals miss, as their mean shows. A slab's gap and edges are those of the whole thin slab at its k-points, surface states and underside included, so they aren't the material's own. Those points omit Γ, so they can overstate even the slab's gap, and serve only to compare states. Where a molecule has no bound empty level, its LUMO is a state of its box. The dipole is the whole cell's, and is positive where its positive end is on top.", "in_order": [{"state": "the surface before the step", "is": "a minimum", "bonded_neighbours_Å": {"Ge11": "Ge27 2.44, Ge23 2.44, Ge12 2.53", "Ge12": "Ge24 2.53, Ge28 2.53, Ge11 2.53"}, "loewdin_charges_e": {"Ge11": 0.2, "Ge12": -0.09, "mean of all atoms": 0.03}, "gap_eV": {"r²SCAN+rVV10": 0.72, "HSE06-D3(BJ)": 1.07}, "band_edges_from_the_vacuum_eV": {"r²SCAN+rVV10": {"highest_filled": -5.14, "lowest_empty": -4.41}, "HSE06-D3(BJ)": {"highest_filled": -5.23, "lowest_empty": -4.15}}, "dipole_e_Å": -0.1}, {"state": "the arriving gas", "is": "a molecule of Ge₂H₆", "lengths_Å": {"Ge146–H147": 1.52}, "stiff_vibrations_per_cm": [2136, 2141, 2145, 2146, 2155, 2156], "bonded_neighbours_Å": {"Ge146": "H148 1.52, H149 1.52, H147 1.52, Ge145 2.40", "H147": "Ge146 1.52"}, "loewdin_charges_e": {"Ge146": 0.28, "H147": -0.04, "mean of all atoms": 0.04}, "homo_lumo_gap_eV": {"r²SCAN+rVV10": 6.99, "HSE06-D3(BJ)": 7.16}}, {"state": "the adsorbed complex", "is": "a minimum off the path, the lowest that was found with the gas whole, which may lie at another site", "energy_eV": -0.61, "lengths_Å": {"Ge146–H147": 1.53, "H149–Ge11": 1.91, "Ge146–Ge11": 3.27}, "stiff_vibrations_per_cm": [1747, 2128, 2133, 2149, 2154, 2162], "bonded_neighbours_Å": {"Ge11": "H149 1.91, Ge23 2.46, Ge27 2.46, Ge12 2.57", "Ge146": "H148 1.52, H147 1.53, H149 1.60, Ge145 2.41", "H147": "Ge146 1.53", "H149": "Ge146 1.60, Ge11 1.91"}, "loewdin_charges_e": {"Ge11": 0.17, "Ge146": 0.36, "H147": -0.01, "H149": -0.05, "mean of all atoms": 0.03}, "gap_eV": {"r²SCAN+rVV10": 0.74, "HSE06-D3(BJ)": 1.09}, "dipole_e_Å": 0.22, "other_bonds_since_the_reactants": "Ge11–H149 formed"}, {"state": "the path's start", "is": "a minimum", "energy_eV": -0.51, "lengths_Å": {"Ge146–Ge12": 3.79, "H147–Ge11": 1.91, "Ge146–H147": 1.6}}, {"state": "the saddle", "is": "a saddle", "energy_eV": -0.05, "lengths_Å": {"Ge146–Ge12": 2.95, "H147–Ge11": 1.69, "Ge146–H147": 1.82}, "angles_deg": {"H147–Ge146–Ge12": 71, "Ge146–H147–Ge11": 131}, "imaginary_wavenumber_per_cm": 241, "stiff_vibrations_per_cm": [1443, 1806, 2043, 2110, 2132, 2142], "bonded_neighbours_Å": {"Ge11": "H147 1.69, Ge23 2.45, Ge27 2.47, Ge12 2.53", "Ge12": "Ge24 2.47, Ge28 2.50, Ge11 2.53, Ge146 2.95", "Ge146": "H149 1.52, H148 1.54, H147 1.82, Ge145 2.42, Ge12 2.95", "H147": "Ge11 1.69, Ge146 1.82"}, "loewdin_charges_e": {"Ge11": 0.13, "Ge12": -0.14, "Ge146": 0.32, "H147": -0.05, "mean of all atoms": 0.03}, "gap_eV": {"r²SCAN+rVV10": 0.78, "HSE06-D3(BJ)": 1.13}, "dipole_e_Å": 0.2}, {"state": "the path's end", "is": "a minimum", "energy_eV": -1.99, "lengths_Å": {"Ge146–Ge12": 2.43, "H147–Ge11": 1.54, "Ge146–H147": 4.02}, "stiff_vibrations_per_cm": [1708, 2035, 2090, 2092, 2116, 2127], "bonded_neighbours_Å": {"Ge11": "H147 1.54, Ge23 2.46, Ge27 2.46, Ge12 2.50", "Ge12": "Ge146 2.43, Ge24 2.46, Ge28 2.46, Ge11 2.50", "Ge146": "H148 1.53, H149 1.53, Ge145 2.42, Ge12 2.43", "H147": "Ge11 1.54"}, "loewdin_charges_e": {"Ge11": 0.09, "Ge12": 0.02, "Ge146": 0.18, "H147": -0.02, "mean of all atoms": 0.03}, "gap_eV": {"r²SCAN+rVV10": 0.75, "HSE06-D3(BJ)": 1.1}, "dipole_e_Å": 0.16, "other_bonds_since_the_reactants": "Ge8–H151 formed"}]}, "structures": {"about": "Positions in Å of the reacting groups and the atoms that hold them, with the vacuum along +z. The slab is periodic in its plane, so two bonded atoms may be printed a cell apart. The minima and saddles are r²SCAN+rVV10's.", "the path's start": "Ge8 11.01 4.01 14.92; Ge11 8.93 7.99 15.00; Ge12 11.39 8.02 15.73; Ge23 8.10 5.86 14.09; Ge24 11.91 6.14 14.13; Ge27 8.10 10.13 14.12; Ge28 11.90 9.88 14.11; Ge145 10.01 6.20 18.83; Ge146 8.50 7.96 18.19; H147 8.05 7.76 16.68; H148 7.16 7.95 18.93; H149 9.11 9.36 18.23; H150 9.21 5.10 19.51; H151 10.73 5.64 17.61; H152 11.03 6.79 19.81", "the saddle": "Ge8 11.02 4.02 14.97; Ge11 8.82 7.97 15.07; Ge12 11.31 7.94 15.54; Ge23 8.09 5.86 14.06; Ge24 11.89 6.09 14.00; Ge27 8.08 10.14 14.13; Ge28 11.93 9.91 14.13; Ge145 11.42 5.44 18.21; Ge146 9.84 7.25 18.00; H147 8.64 7.76 16.74; H148 8.56 6.81 18.73; H149 10.34 8.53 18.66; H150 10.94 4.32 19.14; H151 11.68 4.72 16.84; H152 12.78 6.00 18.64", "the path's end": "Ge8 11.01 4.00 15.05; Ge11 8.67 7.98 15.28; Ge12 11.17 7.96 15.29; Ge23 8.11 5.89 14.11; Ge24 11.86 6.02 13.95; Ge27 8.12 10.09 14.13; Ge28 11.91 9.98 14.09; Ge145 12.78 5.18 17.57; Ge146 12.17 7.52 17.46; H147 8.24 7.97 16.76; H148 11.28 7.83 18.66; H149 13.50 8.26 17.64; H150 12.79 4.53 18.95; H151 11.69 4.29 16.81; H152 14.07 4.85 16.83"}, "run_times": ["relaxations with the learned potential PET-MAD and D3(BJ) (144 atoms): 27 s on 8 vCPUs (AMD EPYC).", "r²SCAN+rVV10 relaxation in our DFT code, with the learned potential PET-MAD choosing the steps, 5 runs (144 to 152 atoms): 70 to 249 s each on 16 vCPUs (AMD EPYC, Intel Xeon).", "r²SCAN+rVV10 single point in our DFT code, with a search for lower electronic states, 8 runs (144 to 152 atoms): 153 to 622 s each on 16 vCPUs (AMD EPYC, Intel Xeon).", "search for the step's paths with the learned potential PET-MAD and D3(BJ), 2 runs (152 to 166 atoms): 2,553 to 4,139 s each on 16 vCPUs (AMD EPYC).", "r²SCAN+rVV10 relaxation of a molecule in our DFT code, with the learned potential PET-MAD choosing the steps (8 atoms): 21 s on 8 vCPUs (AMD EPYC).", "r²SCAN+rVV10 single point of a molecule in our DFT code, with a search for lower electronic states (8 atoms): 20 s on 8 vCPUs (AMD EPYC).", "r²SCAN+rVV10 search for saddles and their ends in our DFT code, with the learned potential PET-MAD choosing the steps (152 atoms): 2,100 s on 16 vCPUs (AMD EPYC).", "rev-vdW-DF2 single point of a molecule in our DFT code, with a search for lower electronic states (8 atoms): 14 s on 8 vCPUs (AMD EPYC).", "RPBE single point of a molecule in our DFT code, with a search for lower electronic states (8 atoms): 6 s on 8 vCPUs (AMD EPYC).", "HSE06-D3(BJ) single point of a molecule in our DFT code, with a search for lower electronic states (8 atoms): 18 s on 8 vCPUs (AMD EPYC).", "rev-vdW-DF2 single point in our DFT code, with a search for lower electronic states (144 atoms): 159 s on 16 vCPUs (AMD EPYC).", "RPBE single point in our DFT code, with a search for lower electronic states (144 atoms): 130 s on 16 vCPUs (AMD EPYC).", "HSE06-D3(BJ) single point in our DFT code, with a search for lower electronic states (144 atoms): 44 s on one H200.", "rev-vdW-DF2 single points on 3 structures in our DFT code, with a search for lower electronic states (152 atoms): 538 s on 16 vCPUs (AMD EPYC).", "RPBE single points on 3 structures in our DFT code, with a search for lower electronic states (152 atoms): 444 s on 16 vCPUs (AMD EPYC).", "a run of our DFT code that needed more memory (152 atoms): 507 s on 16 vCPUs (AMD EPYC).", "HSE06-D3(BJ) single points on 3 structures in our DFT code, with a search for lower electronic states (152 atoms): 2,563 s on 32 vCPUs (AMD EPYC).", "r²SCAN+rVV10 force constants by finite differences in our DFT code, 4 runs (144 to 152 atoms): 1,263 to 4,693 s each on 16 vCPUs (AMD EPYC, Intel Xeon).", "r²SCAN+rVV10 force constants by finite differences in our DFT code (8 atoms): 106 s on 8 vCPUs (AMD EPYC)."]}